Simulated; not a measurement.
{"formula": "SrPtSb", "space_group": "P-6m2", "property": "plasma frequency and Fermi velocity", "method": {"name": "r²SCAN+rVV10", "program": "The DFT code and BoltzTraP2 26.3.1", "known_error": "In our tests on 28 metals, its plasma frequencies missed the measured ones by 13% in the median and were mostly too high, most of all in the magnets Fe and FeSn, at 1.7 and 2.6 times the measured."}, "notes": ["BoltzTraP2 interpolated the bands from 216 irreducible k-points. The sums over the Fermi surface are at 300 K, without spin–orbit coupling. The plasma frequency is Drude's, unscreened. All electrons are taken to have one mean free path λ, which isn't calculated. Correlations that make electrons heavier are left out.", "The remaining notes are on the crystal's structure and ground state.", "A real form can lie above another if it is made at high pressure or temperature. DFT can also misrank two forms, as r²SCAN puts rutile above anatase, and hcp Co above bcc."], "structure": {"cell": {"a": 4.514, "c": 4.512}, "sites": [["Sr", "1a", 0, 0, 0], ["Pt", "1d", "1/3", "2/3", 0.5], ["Sb", "1f", "2/3", "1/3", 0.5]], "relaxed_in": "r²SCAN+rVV10", "starting_structure": "a calculated one from the Materials Project"}, "values": {"plasma_frequency_eV": 4.86, "rms_fermi_velocity_1e5_m_per_s": 7.39, "resistivity_times_mean_free_path_1e-16_ohm_m2": 16.2, "lowest_plasma_frequency_eV": 3.01, "highest_plasma_frequency_eV": 5.56, "resistivity_times_mean_free_path_along_best_axis_1e-16_ohm_m2": 13.5, "resistivity_times_mean_free_path_along_worst_axis_1e-16_ohm_m2": 27.3}, "ground_state": {"method": "r²SCAN+rVV10", "program": "dft", "energy_above_hull_meV_per_atom": 6, "magnetic_order": "none"}, "notes_on_the_results": {"notes": ["The plasma frequency is 5.56 eV in the ab plane and 3.01 along c, with a root mean square of 4.86.", "The resistivity times λ is 13.5 × 10⁻¹⁶ Ω m² in the ab plane and 27.3 along c, with a harmonic mean of 16.2.", "The remaining notes are on the crystal's structure and ground state.", "The crystal lies 6 meV per atom above another structure of this formula, one from Alexandria in space group I4_1md."]}, "run_times": {"this_property": ["r²SCAN+rVV10 single point with band energies, 3 runs (3 atoms, 9×9×9 k-mesh): from 16 s (bands at 216 k-points) to 19 s (bands at 320 k-points) on 4 vCPUs (AMD EPYC), summing to 52 s.", "BoltzTraP2, band interpolation and Boltzmann transport, 2 runs (3 atoms, 2 bands): 7 s (84 irreducible k-points) and 8 s (216 irreducible k-points) on 4 vCPUs (Intel Xeon).", "Together these used 4.5 vCPU-minutes."]}}